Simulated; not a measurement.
{"formula": "Sr2HfO4", "space_group": "I4_1/acd", "property": "point defect", "of": {"defect": "O vacancy", "site": ["O", "16d", 0, 0.25, 0.2941]}, "method": {"name": "DD-RSH-CAM supercell at one k-point, with the atoms held where r²SCAN left them after a search in PBEsol, and corrected for its size", "program": "VASP 6.6.1, with our DFT code for the band gap and the permittivities, and pydefect 0.10.1 for the correction", "known_error": "Seven anion vacancies' levels were 0.2 eV from measured ones on average."}, "notes": ["The remaining notes are on the crystal's structure and ground state.", "The gap in r²SCAN is typically 20 to 30% too narrow, by our tests."], "caution": "Some of these results are doubtful; see the notes after them.", "structure": {"origin_choice": 2, "cell": {"a": 5.707, "c": 26.05}, "sites": [["Sr", "16d", 0, 0.25, 0.0498], ["Hf", "8a", 0, 0.25, 0.375], ["O", "16d", 0, 0.25, 0.2941], ["O", "16f", 0.2019, 0.4519, 0.125]], "relaxed_in": "r²SCAN", "starting_structure": "a calculated one from the Alexandria database"}, "values": {"host_band_gap_eV": 6.87, "stable_charges": [2, 1, 0], "further_charges_may_be_stable": true, "transition_levels": [{"charges": "+2/+1", "above_valence_band_eV": 4.22, "below_conduction_band_eV": 2.65}, {"charges": "+1/0", "above_valence_band_eV": 5.08, "below_conduction_band_eV": 1.79}]}, "ground_state": {"method": "r²SCAN", "program": "our DFT code", "energy_above_hull_meV_per_atom": 18, "magnetic_order": "none"}, "notes_on_the_results": {"notes": ["The perfect crystal gains by a distortion that a defect or a carrier set off in another calculation, so it is probably unstable at 0 K, and these numbers are for the undistorted form.", "Charges from +2 to 0 were calculated, in a supercell of 112 atoms whose images lie 11.4 Å apart. There, at one mean-value k-point, away from Γ, VASP relaxed eight defect structures with PBEsol, and then, with r²SCAN, the best at each charge that the defect held. A relaxation stops, often at its first step in the second functional, once it is predicted to gain under 4 meV more in the first or 8 meV in the second, and that gain is counted. One that runs out of steps may have up to 50 meV left. The size correction (after Kumagai and Oba) uses a static permittivity taken as 14 to 67 by axis. In our DFT code's perturbation theory with r²SCAN a polar vibration is imaginary, at 51i cm⁻¹, so the crystal has no static permittivity of its own, and that vibration is taken as real and very soft. Of two sites it is on the one that is lowest at a charge of +2, by 0.22 eV in PBEsol. Its other charges were started only there, and on another site its levels may differ.", "VASP then ran DD-RSH-CAM on three of the defect's structures and on the perfect cell, with the atoms held. Those are the states that were stable in r²SCAN or might become so, and the hybrid hasn't tested any other charge. The valence-band top is the perfect cell's highest level, moved by r²SCAN's step from its k-point to the true top, and the gap of 6.9 eV is DD-RSH-CAM's by our DFT code. These values leave out spin–orbit coupling, which narrows the ground state's gap by 0.03 eV. DD-RSH-CAM's share of exact exchange falls from 100% at short range to 26% at long range, which is the inverse of the crystal's electronic permittivity, and is half way between at 0.3 Å. Where a band edge is made of d levels whose shell isn't full, DD-RSH-CAM's gap can be far too wide: by 1 to 3 eV in the monoxides from MnO to NiO (Liu et al., 2020, J. Phys.: Condens. Matter 32, 015502). In our tests it is 0.7 eV too wide in TiO₂, whose shell is empty, and in LiCoO₂, whose cobalt has no moment, it is 6.5 eV where HSE06 gives 4.2.", "As the Fermi level rises through the gap, the defect's charge goes from +2 to +1, then 0. (+2/+1) lies 4.22 eV above the valence-band top and 2.65 eV below the conduction-band bottom. (+1/0) lies 5.08 eV above the valence-band top and 1.79 eV below the conduction-band bottom. No negative state was found to be stable in the gap.", "Counting from the valence-band top, the study from r²SCAN's energies, in HSE06's gap of 5.6 eV, has (+2/+1) at 3.24 eV; (+1/0) at 4.18 eV. That puts (+2/+1) 2.31 eV and (+1/0) 1.37 eV below HSE06's conduction-band bottom.", "At a charge of +2, its nearest Hf (at first 2.11 Å away) moves about 0.2 Å outwards, and its nearest Sr (at first 2.45 Å away) moves about 0.2 Å outwards. At a charge of +1, with one unpaired electron and 35% of the atoms' spin on one Hf and one Sr, its nearest Hf (at first 2.11 Å away) moves about 0.15 Å outwards, and its nearest Sr (at first 2.45 Å away) moves about 0.15 Å outwards. At a charge of 0, its nearest Hf (at first 2.11 Å away) moves about 0.1 Å outwards, and its nearest Sr (at first 2.45 Å away) moves about 0.05 Å outwards.", "No run was made at a negative charge, since the search stops where PBEsol shows no level of the defect's own for more electrons, so such a state isn't ruled out.", "The remaining notes are on the crystal's structure and ground state.", "Another structure of this formula, one from the Materials Project in space group P4_2/ncm, lies 6 meV per atom below the crystal."]}, "run_times": {"this_property": ["Our DFT code, r²SCAN DFPT permittivity and Born charges with their ground state (28 atoms, 25 k-points, further k-points of its own for the field's response): 38 s on 16 vCPUs (AMD EPYC).", "Our DFT code, RPA@r²SCAN dielectric matrix at one q-point with its ground state (28 atoms, 9 k-points, 1,770 empty bands, 150 eV screening cutoff): 96 s on 16 vCPUs (AMD EPYC).", "Our DFT code, DD-RSH-CAM single point (28 atoms, 25 k-points): 1.8 min on 16 vCPUs (AMD EPYC).", "Our DFT code, DD-RSH-CAM's screened stand-in single point with band energies (28 atoms, 25 k-points, bands at 1 k-point): 2.8 min on 16 vCPUs (AMD EPYC).", "Our DFT code, HSE06 single point with band energies (28 atoms, 25 k-points, bands at 1 k-point): 1.9 min on 16 vCPUs (AMD EPYC).", "Our DFT code, r²SCAN single point with band energies (28 atoms, 75 k-points, bands at 4 k-points): 20 s on 4 vCPUs (AMD EPYC).", "Our DFT code, r²SCAN DFPT Γ-point phonons, permittivity and Born charges with their ground state (28 atoms, 25 k-points, further k-points of its own for the field's response): 99 s on 16 vCPUs (AMD EPYC).", "pydefect, finite-size charge corrections, 9 runs: 2 to 3 s each on 4 vCPUs, summing to 25 s.", "Its runs, timed or not, include those on the perfect crystal, and the semilocal search for the defect's structures."]}}